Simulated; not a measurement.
{"formula": "HfZr5N3", "space_group": "Cmmm", "property": "electric field gradients and quadrupole couplings", "method": {"name": "r²SCAN", "program": "dft", "known_error": "In our tests on 74 crystals, 83 quadrupole couplings of various elements lay typically 10% from the measured ones, and within 25% four times in five, though small ones can be far off."}, "notes": ["Spin–orbit coupling is left out, which can move the gradients at and beside Hf. In our tests it moved some heavy elements' by next to nothing, and Bi's in Bi₂Se₃ by over half."], "caution": "Some of these results are doubtful; see the notes after them.", "values": {"sites": null}, "structure": {"cell": {"a": 7.662, "b": 22.836, "c": 3.294}, "sites": [["Hf", "4i", 0, 0.0984, 0], ["Zr", "4h", 0.2039, 0, 0.5], ["Zr", "4i", 0, 0.2341, 0], ["Zr", "4i", 0, 0.4321, 0], ["Zr", "8q", 0.2038, 0.3336, 0.5], ["N", "2a", 0, 0, 0], ["N", "2c", 0.5, 0, 0.5], ["N", "4i", 0, 0.333, 0], ["N", "4j", 0, 0.1646, 0.5]], "relaxed_in": "r²SCAN", "starting_structure": "a calculated one from the Alexandria database"}, "ground_state": {"method": "r²SCAN", "program": "dft", "energy_above_hull_meV_per_atom": 2, "magnetic_order": "none"}, "notes_on_the_results": {"notes": ["The gradients are for atoms at rest. Vzz is the tensor's principal value of largest size, in 10²¹ V/m², and η its asymmetry. C_Q is the size of eQVzz/h, for ¹⁴N, which has spin 1 and Q = +20.44 mb (Stone, IAEA, INDC(NDS)-0833, 2021). A site's number counts its element's sites in the structure's order. None is given as a value, since a gradient at N didn't settle.", "At N1, Vzz = +0.115 along a and η = 0.56, so ¹⁴N has C_Q = 0.057 MHz and its highest NQR line at 0.050 MHz.", "The gradient at N2 didn't settle, since its Vzz of about +0.09 changes by 0.05 on a coarser mesh of k-points.", "At N3, Vzz = −0.24 along b (towards a neighbouring Zr) and η = 0.81, so ¹⁴N has C_Q = 0.118 MHz and its highest NQR line at 0.112 MHz. A coarser mesh of k-points changes it by 13%.", "At N4, Vzz = −0.195 along a (towards a neighbouring Zr) and η = 0.26, so ¹⁴N has C_Q = 0.096 MHz and its highest NQR line at 0.079 MHz. A coarser mesh of k-points changes it by 6%.", "By Löwdin's projections, N1's p orbital along the axis of Vzz holds 1.39 electrons, and the two across it 1.40 each on average; N3's p orbital along the axis of Vzz holds 1.40 electrons, and the two across it 1.40 each on average; N4's p orbital along the axis of Vzz holds 1.39 electrons, and the two across it 1.40 each on average. These counts move charge from anions to cations, so they compare only between sites with like neighbours, and to about 0.03 electron. In our tests an imbalance of under 0.2 electron followed the gradient poorly.", "Vzz at other sites: Hf +20.5, Zr1 +8.30, Zr2 +8.24, Zr3 +9.67, Zr4 +8.75.", "At another element's site that isn't called unsure, a coarser mesh of k-points may change the gradient by up to a quarter, or by 0.04 × 10²¹ V/m² where it is small."]}, "run_times": {"this_property": ["r²SCAN single point with electric field gradients, 2 runs (18 atoms): 16 s (360 k-points) and 26 s (624 k-points) on 16 vCPUs (AMD EPYC).", "r²SCAN single point (18 atoms, 360 k-points): 27 s on 16 vCPUs (AMD EPYC).", "Together these used 18 vCPU-minutes."]}}